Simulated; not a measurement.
{"material": "SnSe on ZnPS₃", "family": "stacked monolayers of unlike semiconductors", "design": {"first": "ZnPS3", "second": "SnSe"}, "what": "The band offsets of one monolayer on another. The barrier for an electron is the second sheet's conduction edge less the first's, and for a hole the first's valence edge less the second's. Where a sheet's two faces are of different elements, the one named last faces the other sheet. A polar sheet's free structure may be given either way up. No sheet's stability was tested. Structures are Cartesian, in Å.", "method": "Each free sheet is relaxed in r²SCAN+rVV10 within its structure type, after a rough relaxation in PBEsol. Its band edges against the vacuum are HSE06's, with r²SCAN's shift by spin–orbit coupling. A slightly strained common cell, relaxed in r²SCAN+rVV10, adds the dipole that joining makes. It stands for a twisted or incommensurate stack, on which the spacing and binding depend. The sheets' mixing of states and screening of each other are left out, as are excitons, and an alloy is one ordered cell. All is in VASP, without spin polarisation.", "check_against_measurements": {"summary": "No barrier for electrons was scored against a measurement in this family. Five between dichalcogenides of Mo, W or Pt were missed by 0.07 eV on average (Baranowski 2017, Li 2021, Catanzaro 2023, Zhao 2024, Zhang 2025). The one that was found for another sheet, from MoS₂ into BN, is converted from two measurements for holes that disagree (Xing 2020, Huberich 2026), and the calculation is 1.3 eV under their mean. The barrier for holes failed its check, mostly through doubtful measurements that it missed by up to 2.8 eV, as from WSe₂ into SnS₂ (Zribi 2019). It was 0.4 to 0.5 eV too small into BN from three dichalcogenides (Ulstrup 2019, Sushko 2020, Magorrian 2022), and 0.4 too large from MoSe₂ into PbI₂ (Xiao 2020). From WS₂ into GaS it is 0.97 eV, against 0.58 for stoichiometric GaS and 0.92 for a sulphur-poor film (Lu 2021). The least change below is a guess from those misses. No binding energy was checked.", "properties": {"barrier for electrons": {"bar": "unchecked", "least_change_taken_as_resolved": "0.6 eV"}}, "failed": {"barrier for holes": "an error in a change of 1.12 eV, against a bar of 0.35 and 1.07 for predicting no change, mostly through three doubtful measurements among nine"}}, "caution": "Some of these results are doubtful; see the notes after them.", "first": {"name": "ZnPS3", "formula": "ZnPS3", "structure_type": "a honeycomb of cations around pairs of P, like FePS₃", "edges_against_the_facing_vacuum_eV": {"r2SCAN": {"valence": -6.322, "conduction": -3.535}, "HSE06": {"valence": -6.744, "conduction": -3.314}, "HSE06_with_spin_orbit_shift": {"valence": -6.748, "conduction": -3.318}}, "edges_in_this_cell's_zone": ["K", "Γ"], "gap_eV": 3.43, "least_direct_gap_eV": 3.683, "vacuum_rise_from_far_to_facing_side_eV": 0.0, "before_relaxing": {"symbols": ["Zn", "P", "S", "Zn", "P", "S", "S", "S", "S", "S"], "cell": [[6.01046, -0.0, 0.0], [-3.00523, 5.205211, 0.0], [0.0, 0.0, 17.233791]], "positions": [[-0.002636, 3.471663, 8.616895], [-0.002636, 0.001522, 7.511393], [1.977072, 0.001522, 7.0], [3.002595, 1.736592, 8.616895], [3.002595, 5.206733, 9.722397], [3.992448, 3.492256, 10.233791], [0.987218, 1.715998, 10.233791], [1.022887, 5.206733, 10.233791], [2.012741, 3.492256, 7.0], [-0.992489, 1.715998, 7.0]]}, "relaxed": {"symbols": ["Zn", "P", "S", "Zn", "P", "S", "S", "S", "S", "S"], "cell": [[5.941912, 0.0, 0.0], [-2.970956, 5.145847, 0.0], [0.0, 0.0, 17.199653]], "positions": [[-0.002606, 3.432069, 8.599826], [5.939306, 0.001505, 7.505527], [1.957733, 0.001505, 6.999999], [2.96835, 1.716787, 8.599826], [5.939306, 0.001505, 9.694125], [3.948519, 3.449649, 10.199653], [0.977563, 1.699208, 10.199653], [3.978968, 0.001505, 10.199653], [1.988181, 3.449649, 6.999999], [4.959137, 1.699208, 6.999999]]}}, "second": {"name": "SnSe", "formula": "SnSe", "structure_type": "puckered, like black phosphorus", "edges_against_the_facing_vacuum_eV": {"r2SCAN": {"valence": -4.606, "conduction": -3.235}, "HSE06": {"valence": -4.74, "conduction": -3.15}, "HSE06_with_spin_orbit_shift": {"valence": -4.735, "conduction": -3.224}}, "edges_in_this_cell's_zone": ["0.56 Å⁻¹ from Γ", "0.63 Å⁻¹ from Γ"], "gap_eV": 1.51, "least_direct_gap_eV": 1.711, "vacuum_rise_from_far_to_facing_side_eV": -0.0, "before_relaxing": {"symbols": ["Sn", "Se", "Sn", "Se"], "cell": [[4.2735, 0.0, 0.0], [0.0, 4.7138, 0.0], [0.0, 0.0, 16.7454]], "positions": [[0.0, 0.188552, 9.7454], [2.13675, 2.168348, 9.7454], [2.13675, 2.545452, 7.0], [0.0, -0.188552, 7.0]]}, "relaxed": {"symbols": ["Sn", "Se", "Sn", "Se"], "cell": [[4.174051, 0.0, 0.0], [0.0, 4.486078, 0.0], [0.0, 0.0, 16.911539]], "positions": [[0.0, 0.180593, 9.911539], [2.087026, 2.062446, 9.670984], [2.087026, 2.423632, 7.0], [0.0, 4.305485, 7.240555]]}}, "alignment": "type II, with electrons in ZnPS₃ and holes in SnSe, 1.35 eV apart", "barriers_from_first_into_second_eV": {"electron": 0.159, "hole": -2.078}, "stack": {"principal_strains": [[0.0008, -0.0194], [0.0206, -0.0008]], "spacing_A": 3.465, "rigid_binding_meV_per_A2": 16.14, "rise_of_second_sheet_by_the_dipole_eV": 0.065, "before_relaxing": {"symbols": ["Zn", "P", "S", "Zn", "P", "S", "S", "S", "S", "S", "Zn", "P", "S", "Zn", "P", "S", "S", "S", "S", "S", "Zn", "P", "S", "Zn", "P", "S", "S", "S", "S", "S", "Zn", "P", "S", "Zn", "P", "S", "S", "S", "S", "S", "Zn", "P", "S", "Zn", "P", "S", "S", "S", "S", "S", "Zn", "P", "S", "Zn", "P", "S", "S", "S", "S", "S", "Zn", "P", "S", "Zn", "P", "S", "S", "S", "S", "S", "Sn", "Se", "Sn", "Se", "Sn", "Se", "Sn", "Se", "Sn", "Se", "Sn", "Se", "Sn", "Se", "Sn", "Se", "Sn", "Se", "Sn", "Se", "Sn", "Se", "Sn", "Se", "Sn", "Se", "Sn", "Se", "Sn", "Se", "Sn", "Se", "Sn", "Se", "Sn", "Se", "Sn", "Se", "Sn", "Se", "Sn", "Se", "Sn", "Se"], "cell": [[10.095574, 0.0, 0.0], [4.943909, 20.806131, 0.0], [0.0, 0.0, 23.990193]], "positions": [[8.340269, 14.858915, 8.599827], [4.945398, 20.803523, 7.505528], [8.337777, 18.811833, 7.0], [6.642833, 17.831219, 8.599827], [4.945398, 20.803523, 9.694126], [4.965286, 16.820142, 10.199654], [8.347569, 16.850604, 10.199654], [6.615645, 19.822909, 10.199654], [6.635533, 15.839529, 7.0], [4.955189, 18.842295, 7.0], [8.369949, 8.914306, 8.599827], [4.975077, 14.858914, 7.505528], [8.367456, 12.867224, 7.0], [6.672513, 11.88661, 8.599827], [4.975077, 14.858914, 9.694126], [4.994965, 10.875534, 10.199654], [8.377249, 10.905996, 10.199654], [6.645324, 13.8783, 10.199654], [6.665212, 9.89492, 7.0], [4.984869, 12.897686, 7.0], [8.399628, 2.969697, 8.599827], [5.004757, 8.914306, 7.505528], [8.397136, 6.922616, 7.0], [6.702192, 5.942001, 8.599827], [5.004757, 8.914306, 9.694126], [5.024645, 4.930925, 10.199654], [8.406928, 4.961387, 10.199654], [6.675004, 7.933692, 10.199654], [6.694891, 3.950311, 7.0], [5.014548, 6.953078, 7.0], [3.307322, 11.886611, 8.599827], [10.008025, 17.831219, 7.505528], [13.400404, 15.839529, 7.0], [11.70546, 14.858915, 8.599827], [10.008025, 17.831219, 9.694126], [10.027913, 13.847838, 10.199654], [3.314622, 13.8783, 10.199654], [11.678272, 16.850605, 10.199654], [11.69816, 12.867224, 7.0], [10.017816, 15.869991, 7.0], [3.337001, 5.942002, 8.599827], [10.037704, 11.88661, 7.505528], [3.334509, 9.89492, 7.0], [11.73514, 8.914306, 8.599827], [10.037704, 11.88661, 9.694126], [10.057592, 7.903229, 10.199654], [3.344301, 7.933691, 10.199654], [11.707951, 10.905996, 10.199654], [11.727839, 6.922615, 7.0], [10.047496, 9.925382, 7.0], [8.31059, 20.803524, 8.599827], [10.067384, 5.942001, 7.505528], [3.364188, 3.950311, 7.0], [1.669245, 2.969697, 8.599827], [10.067384, 5.942001, 9.694126], [10.087271, 1.958621, 10.199654], [3.373981, 1.989083, 10.199654], [1.642056, 4.961387, 10.199654], [1.661944, 0.978007, 7.0], [10.077175, 3.980773, 7.0], [13.373217, 17.831219, 8.599827], [5.034436, 2.969697, 7.505528], [8.426815, 0.978007, 7.0], [11.675781, 20.803523, 8.599827], [5.034436, 2.969697, 9.694126], [9.998233, 19.792447, 10.199654], [13.380517, 19.822909, 10.199654], [6.704683, 1.989083, 10.199654], [11.66848, 18.811833, 7.0], [5.044228, 1.008469, 7.0], [9.559999, 19.008521, 14.078654], [10.388111, 16.323608, 14.319209], [10.721389, 16.171321, 16.990193], [13.366172, 17.269341, 16.749638], [13.699451, 17.117054, 14.078654], [4.431987, 14.432141, 14.319209], [4.765266, 14.279854, 16.990193], [7.410049, 15.377875, 16.749638], [7.743327, 15.225588, 14.078654], [8.571438, 12.540675, 14.319209], [8.904717, 12.388388, 16.990193], [11.5495, 13.486408, 16.749638], [11.882778, 13.334121, 14.078654], [12.71089, 10.649208, 14.319209], [2.948593, 10.496921, 16.990193], [5.593377, 11.594942, 16.749638], [5.926655, 11.442655, 14.078654], [6.754766, 8.757742, 14.319209], [7.088045, 8.605455, 16.990193], [9.732828, 9.703476, 16.749638], [10.066106, 9.551189, 14.078654], [10.894218, 6.866276, 14.319209], [11.227496, 6.713989, 16.990193], [3.776705, 7.812009, 16.749638], [4.109983, 7.659722, 14.078654], [4.938094, 4.974809, 14.319209], [5.271373, 4.822522, 16.990193], [7.916156, 5.920543, 16.749638], [8.249434, 5.768256, 14.078654], [9.077546, 3.083343, 14.319209], [9.410824, 2.931056, 16.990193], [1.960033, 4.029076, 16.749638], [2.293311, 3.876789, 14.078654], [3.121422, 1.191876, 14.319209], [3.4547, 1.039589, 16.990193], [6.099484, 2.13761, 16.749638], [6.432762, 1.985323, 14.078654], [12.204783, 20.10654, 14.319209], [12.538061, 19.954253, 16.990193], [10.238935, 0.246143, 16.749638], [5.420548, 20.899987, 14.078654], [6.248659, 18.215074, 14.319209], [6.581938, 18.062787, 16.990193], [9.226721, 19.160808, 16.749638]]}, "relaxed": {"symbols": ["Zn", "P", "S", "Zn", "P", "S", "S", "S", "S", "S", "Zn", "P", "S", "Zn", "P", "S", "S", "S", "S", "S", "Zn", "P", "S", "Zn", "P", "S", "S", "S", "S", "S", "Zn", "P", "S", "Zn", "P", "S", "S", "S", "S", "S", "Zn", "P", "S", "Zn", "P", "S", "S", "S", "S", "S", "Zn", "P", "S", "Zn", "P", "S", "S", "S", "S", "S", "Zn", "P", "S", "Zn", "P", "S", "S", "S", "S", "S", "Sn", "Se", "Sn", "Se", "Sn", "Se", "Sn", "Se", "Sn", "Se", "Sn", "Se", "Sn", "Se", "Sn", "Se", "Sn", "Se", "Sn", "Se", "Sn", "Se", "Sn", "Se", "Sn", "Se", "Sn", "Se", "Sn", "Se", "Sn", "Se", "Sn", "Se", "Sn", "Se", "Sn", "Se", "Sn", "Se", "Sn", "Se", "Sn", "Se"], "cell": [[10.095574, 0.0, 0.0], [4.943909, 20.806131, 0.0], [0.0, 0.0, 23.586676]], "positions": [[8.330168, 14.862749, 8.621475], [4.945981, 20.802369, 7.526752], [8.319568, 18.809593, 7.008045], [6.654964, 17.828126, 8.610071], [4.948114, 20.80676, 9.719864], [4.978766, 16.815681, 10.228542], [8.329056, 16.856738, 10.240497], [6.640173, 19.824312, 10.228521], [6.659127, 15.841628, 7.007996], [4.953637, 18.843014, 7.015366], [8.365986, 8.91259, 8.610787], [4.976563, 14.856675, 7.527565], [8.349919, 12.86734, 7.006007], [6.671623, 11.889779, 8.618218], [4.978372, 14.855903, 9.723366], [4.989672, 10.86547, 10.217627], [8.349874, 10.895391, 10.232115], [6.663891, 13.867319, 10.233617], [6.683449, 9.899334, 7.003807], [4.9819, 12.89996, 7.014493], [8.3884, 2.974428, 8.611315], [5.0027, 8.91082, 7.514893], [8.378047, 6.923542, 7.003794], [6.72045, 5.940178, 8.607236], [5.003332, 8.908594, 9.705446], [5.032085, 4.932164, 10.219742], [8.388436, 4.945336, 10.213105], [6.686231, 7.922932, 10.228364], [6.714718, 3.954758, 7.00178], [5.013573, 6.953789, 7.004458], [3.29321, 11.888835, 8.613438], [10.008923, 17.830625, 7.522243], [13.386626, 15.83917, 7.010977], [11.703135, 14.861194, 8.621818], [10.014568, 17.833446, 9.714279], [10.02297, 13.850911, 10.22663], [3.291799, 13.869137, 10.228871], [11.702557, 16.855694, 10.230975], [11.716091, 12.872463, 7.007327], [10.014464, 15.871954, 7.016421], [3.353241, 5.938716, 8.604426], [10.034368, 11.887135, 7.525694], [3.317292, 9.897111, 7.002744], [11.737359, 8.911832, 8.604276], [10.031468, 11.888326, 9.721146], [10.049996, 7.902148, 10.223664], [3.310017, 7.925783, 10.203395], [11.720269, 10.909493, 10.237368], [11.745888, 6.928969, 7.002473], [10.044659, 9.929346, 7.012942], [8.29771, 20.803617, 8.610045], [10.066686, 5.942268, 7.518177], [3.346173, 3.948437, 7.009533], [1.659112, 2.974557, 8.623472], [10.06943, 5.945072, 9.709708], [10.091792, 1.960776, 10.227687], [3.356455, 1.988537, 10.23483], [1.659302, 4.965758, 10.223706], [1.682238, 0.981844, 7.005744], [10.075266, 3.984494, 7.009334], [13.379053, 17.830938, 8.61194], [5.034261, 2.968624, 7.521207], [8.411782, 0.973838, 7.006108], [11.678756, 20.797249, 8.60421], [5.032727, 2.974804, 9.712052], [10.013426, 19.800795, 10.203451], [13.366206, 19.816685, 10.236506], [6.732148, 1.986817, 10.198751], [11.689137, 18.813211, 7.0], [5.038761, 1.012032, 7.010946], [9.566731, 19.01024, 13.700525], [10.369602, 16.312623, 13.904447], [10.73982, 16.169853, 16.575854], [13.338517, 17.268307, 16.351354], [13.71258, 17.128617, 13.679527], [4.416611, 14.433669, 13.900575], [4.785383, 14.287934, 16.574802], [7.387272, 15.376095, 16.350642], [7.763489, 15.230034, 13.678566], [8.562711, 12.539522, 13.904271], [8.927048, 12.390378, 16.574404], [11.529957, 13.482324, 16.347983], [11.904622, 13.336381, 13.6786], [2.610338, 10.640291, 13.909237], [2.970457, 10.499702, 16.579041], [5.571033, 11.597305, 16.362595], [5.951986, 11.455324, 13.693364], [6.744489, 8.764224, 13.911385], [7.109952, 8.614384, 16.578614], [9.714605, 9.700723, 16.343847], [10.087247, 9.558627, 13.674786], [10.885652, 6.859732, 13.896637], [11.252476, 6.712797, 16.573023], [3.755614, 7.808056, 16.370214], [4.131283, 7.662812, 13.707773], [4.924843, 4.967059, 13.921046], [5.296871, 4.825003, 16.586676], [7.895786, 5.920755, 16.364778], [8.256807, 5.782292, 13.697219], [9.053854, 3.084587, 13.89588], [9.431972, 2.938974, 16.572233], [1.936977, 4.025217, 16.35491], [2.314306, 3.872025, 13.688837], [3.099411, 1.173066, 13.912625], [3.474991, 1.037788, 16.582541], [6.074709, 2.132566, 16.378405], [6.440451, 1.993313, 13.709938], [12.17823, 20.104257, 13.904501], [12.559175, 19.959191, 16.576378], [0.117375, 0.247513, 16.343642], [0.497413, 0.090914, 13.681131], [6.227935, 18.209414, 13.903043], [6.60041, 18.063303, 16.575708], [9.202857, 19.155938, 16.364963]]}}, "notes_on_the_results": {"warnings": ["One barrier is too near zero for this method to settle the type of alignment."]}, "run_times": ["r²SCAN+rVV10 relaxation of a free sheet in VASP, on 6×6 k-points (10 atoms): 965 s on 16 vCPUs (AMD EPYC).", "r²SCAN and HSE06 bands of a free sheet in VASP, on 6×6 k-points (10 atoms): 198 s on 60 vCPUs (AMD EPYC).", "r²SCAN bands of a free sheet with spin–orbit coupling in VASP, on 6×6 k-points (10 atoms): 126 s on 60 vCPUs (Intel Xeon).", "r²SCAN+rVV10 relaxation of a free sheet in VASP, on 8×8 k-points (4 atoms): 1,652 s on 16 vCPUs (AMD EPYC).", "r²SCAN and HSE06 bands of a free sheet in VASP, on 12×10 k-points (4 atoms): 305 s on 16 vCPUs (AMD EPYC).", "r²SCAN bands of a free sheet with spin–orbit coupling in VASP, on 36×30 k-points (4 atoms): 1,364 s on 16 vCPUs (AMD EPYC).", "r²SCAN+rVV10 search for the stack's spacing in VASP, on 2×1 k-points (114 atoms): 4,146 s on 60 vCPUs (AMD EPYC).", "r²SCAN+rVV10 relaxation of the stack in VASP, on 2×1 k-points (114 atoms): 3,627 s on 60 vCPUs (AMD EPYC).", "r²SCAN+rVV10 energy and dipole of the stack in VASP, on 2×1 k-points (114 atoms): 742 s on 60 vCPUs (Intel Xeon).", "r²SCAN+rVV10 energy and dipole of the stack's lower sheet in VASP, on 2×1 k-points (70 atoms): 316 s on 60 vCPUs (AMD EPYC).", "r²SCAN+rVV10 energy and dipole of the stack's upper sheet in VASP, on 2×1 k-points (44 atoms): 415 s on 60 vCPUs (AMD EPYC)."]}